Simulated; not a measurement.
{"formula": "CaLaAuTe3", "space_group": "P2_1/m", "property": "band gap under pressure", "method": {"name": "r²SCAN+rVV10, from cells of slightly less and more volume with the shape and atoms relaxed, at 0 K", "program": "dft", "known_error": "In our tests of r²SCAN on nine mostly stiff crystals without moments, the gap's dE/d ln V was on average 1.0 eV from the measured one and its dE/dP 7 meV per GPa, though a soft crystal's error per GPa can be many times that."}, "notes": ["The slopes leave out spin–orbit coupling, which can change them.", "The remaining notes are on the crystal's structure and ground state.", "Without spin–orbit coupling, a narrow gap in r²SCAN+rVV10 of a compound of Sb, Te, Hg or Tl can be too wide as well as too narrow."], "structure": {"cell": {"a": 8.676, "b": 4.357, "c": 10.254, "beta": 101.86}, "sites": [["Ca", "2e", 0.2036, 0.25, 0.2774], ["La", "2e", 0.6841, 0.25, 0.1733], ["Au", "2e", 0.0914, 0.25, 0.5837], ["Te", "2e", 0.0553, 0.25, 0.8472], ["Te", "2e", 0.5902, 0.25, 0.8459], ["Te", "2e", 0.7304, 0.25, 0.4863]], "relaxed_in": "r²SCAN+rVV10", "starting_structure": "a calculated one from the Open Quantum Materials Database"}, "values": {"gap_slope_with_pressure_meV_per_GPa": -43.3, "gap_slope_with_log_volume_eV": 1.66, "least_direct_gap_slope_with_log_volume_eV": 1.45, "hydrostatic_bulk_modulus_GPa": 38.5}, "ground_state": {"method": "r²SCAN+rVV10", "program": "dft", "energy_above_hull_meV_per_atom": 96, "band_gap_eV": 0.58, "band_gap_with_spin_orbit_eV": 0.51, "magnetic_order": "none"}, "notes_on_the_results": {"notes": ["With 2% less and more volume (steps of 0.02 in ln V), and the shape and atoms relaxed, the pressure changes by +0.80 and −0.74 GPa, which is a bulk modulus of 38.5 GPa. Each 1% of volume changes a by 0.43%, b by 0.23% and c by 0.33%, and the angles too.", "The r²SCAN+rVV10 gap changes by −34 meV when squeezed and by +33 meV when stretched, so dE/d ln V is 1.66 eV and dE/dP is −43.3 meV per GPa.", "The least direct gap changes by −30 meV when squeezed and by +29 meV when stretched, so its dE/d ln V is 1.45 eV and its dE/dP is −37.8 meV per GPa."]}, "run_times": {"this_property": ["r²SCAN+rVV10 relaxation in a fixed cell, 9 runs (12 atoms, 100 k-points): from 12 s (3 steps) to 51 s (6 steps) on 16 vCPUs (Intel Xeon), summing to 4.8 min.", "r²SCAN+rVV10 single point with band energies, 3 runs (12 atoms, 60 k-points): from 11 s to 18 s (both of those: bands at 45 k-points) on 16 vCPUs (Intel Xeon), summing to 41 s.", "Together these used 89 vCPU-minutes."]}}